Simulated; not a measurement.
{"property": "formation energy and charge levels of a defect in a 2D semiconductor or insulator", "host": "monolayer MoSSe (Janus 2H)", "formula": "MoSSe", "defect": "a vacancy on a site of Se", "symbol": "v_Se", "series": ["Atoms on a site of Se, in monolayer MoSSe, with what is put in changing", "Monolayers with a vacancy on the site of an anion, with the host changing"], "method": "Plane-wave PAW DFT in our DFT code, on a free-standing monolayer that repeats only in its plane, with no symmetry and no vibrations. r²SCAN+rVV10 made 64 rough relaxations in a cell of 48 sites at one k-point, from different sites, remade bonds, random moves and net spins, and from the lowest neutral shapes among 120 relaxations in the learned potential PET-MAD and in another. r²SCAN+rVV10 relaxed the lowest few at each charge in the main cell of 108 sites at Γ, and HSE06, which has no dispersion here, relaxed the lowest few of those, and each charge's shape at the next. r²SCAN+rVV10 also tried HSE06's lowest. rev-vdW-DF2 relaxed only r²SCAN+rVV10's lowest, or failing that HSE06's. Each of these three functionals has its own lattice, which is held. Forces were brought under 0.025 eV/Å. The charges from −2 to +2 were tried. The screened hybrid is a single point on HSE06's structure. It is r²SCAN with a share of exact exchange that follows the sheet's calculated screening, from 6% at short range to 100% at long range. Spin–orbit coupling is only in the values that name it, which are single points with any moment along the normal. Each listed charge's lowest state in the main cell was tested by our DFT code's search for lower electronic states. A charged cell is corrected to a lone defect by our own form of the dielectric-slab correction (after Komsa and others, Phys. Rev. X 4, 031044), with r²SCAN+rVV10's static polarisabilities and the far atoms' potentials.", "lab_check_and_known_error": "This kind missed its lab check for levels, sites and ionisation energies, and passed it for the type of doping. The levels were measured by tunnelling in Mo and W dichalcogenides on substrates, while these sheets are free, and are themselves uncertain by 0.1 to 0.35 eV. With spin–orbit shifts added, HSE06's one-electron levels missed 21 measured depths by 0.30 eV on average (14% of the gap, against a mark of 10%), mostly by being shallower, and ordered 87% of clearly different pairs rightly. Its charge transition levels missed 12 by 0.29 eV (15%), the screened hybrid's by 0.27 (14%), and both ordered only 55% rightly. HSE06 had the measured type of doping in 24 of 26 cases, and the site, shape or spin in 10 of 14, some of them measured on thicker crystals, and two hosts' ionisation energies missed by 3% on average. Before doubtful measurements were set aside those were 25 of 29, 10 of 15 and, for three hosts, 6%. No formation energy was checked against a measurement. In r²SCAN+rVV10, and mostly in Mo and W dichalcogenides, a cell about twice as large moved formation energies and levels by 0.02 eV on average (under 1% of the mean energy or gap), though a shallow carrier's can move by 0.2. In that functional VASP repeated 49 formation energies to 0.02 eV on average (0.7% of their mean size), and 99 levels to under 0.01 eV (0.3% of the gap). In 59 cases from across this kind, a search with three times the starts found an HSE06 state that was over 0.1 eV lower (4% of a typical gap) at 10 of 195 charges, by up to 0.85 eV, though at none in a Mo or W dichalcogenide.", "definitions": "A defect counts as named while its guests stay near their sites and no other atom leaves its own by most of a bond. Other defects of the same atoms, such as swaps, weren't searched in full. Charge transition levels are thermodynamic, between the lowest shapes and spins found at each charge, and include the weakly screened energy of charging a sheet in vacuum. Of the band gaps, only the screened hybrid's and G₀W₀'s have that energy too, so a level just beyond another method's edge (a negative depth) can be inside a free sheet's gap. The screened hybrid's depths can be a few tenths of an eV too large, as its gap is mostly wider than G₀W₀'s and lacks spin–orbit coupling. A substrate or a dielectric would narrow the gap, and make donors and acceptors shallower. A carrier spreads over the cell if its mean weight on the outer half of the atoms is over 60% of that on all. A charge that is only such a carrier isn't counted, and a method that doesn't hold a charge has no value for its levels. A defect that is positive at mid-gap acts as a donor, and one that is negative as an acceptor, while a neutral one may still be a deep trap. There two charges are given where a level lies within 0.1 eV, and a neutral defect's spread carrier counts as given up. The screening length is 2π times the in-plane polarisability. One-electron levels are Kohn–Sham eigenvalues above that method's valence band, aligned by the far atoms with no charge correction. They're among the ten bands on either side of the last filled one, less those that spread over the cell. Without spin or spin–orbit coupling each holds two electrons. HSE06's solid reservoirs have r²SCAN+rVV10's cells, which are scaled to its own minimum unless they hold layers, chains or molecules. In a limit that is rich in one of the host's elements, the monolayer sets the other's, and no further compound is considered. A method in which the monolayer is unstable against its elements has no such limits. Heights count from the bent sheet, and nearest atoms are in Å from the defect's middle, with z along the normal. Moments are Hirshfeld's. A small v is a vacancy.", "notes": ["At the charge +2, HSE06 didn't hold a further hole at the defect.", "In HSE06 the level to the charge -2 lies well inside the conduction band, and isn't listed."], "host_values": {"vacuum": "Energies count from the mean of the two faces' vacuum levels. In HSE06 that of the S face, at positive z, lies 0.78 eV above the Se face's.", "lattice_constants_Å": {"HSE06": [3.215], "r²SCAN+rVV10": [3.237], "rev-vdW-DF2": [3.236]}, "bonds_in_HSE06_Å": {"Mo–S": [2.4], "Mo–Se": [2.5]}, "band_gap_eV": {"HSE06": 2.1, "screened hybrid": 2.59, "r²SCAN+rVV10": 1.67, "rev-vdW-DF2": 1.61, "r²SCAN+rVV10 with spin–orbit coupling": 1.6, "G₀W₀ from r²SCAN, on HSE06's structure": 2.33}, "valence_band_from_the_vacuum_eV": {"HSE06": -6.07, "screened hybrid": -6.33, "r²SCAN+rVV10": -5.88, "rev-vdW-DF2": -5.86, "r²SCAN+rVV10 with spin–orbit coupling": -5.82}, "static_screening_length_in_r²SCAN+rVV10_Å": 46.3, "formation_energy_eV_per_formula_unit": {"HSE06": -2.58, "r²SCAN+rVV10": -2.38, "rev-vdW-DF2": -2.23}}, "formation_energy_when_neutral_eV": {"from solid Se (P3_121)": {"HSE06": 2.55, "r²SCAN+rVV10": 2.56, "rev-vdW-DF2": 2.37}}, "charge_with_the_Fermi_level_at_mid_gap": {"HSE06": "0", "screened hybrid": "0", "r²SCAN+rVV10": "0", "rev-vdW-DF2": "0"}, "charges_stable_within_the_gap": {"HSE06": [0, -1], "screened hybrid": [0, -1]}, "charge_transition_levels": [{"transition": "(+1/0)", "caution": "Some of these results are doubtful; see the notes after them.", "from_the_vacuum_eV": {"HSE06": -6.34, "screened hybrid": -6.34, "r²SCAN+rVV10": -6.3, "r²SCAN+rVV10 with spin–orbit coupling": -6.3}, "above_the_valence_band_eV": {"HSE06": -0.27, "screened hybrid": -0.01, "r²SCAN+rVV10": -0.42, "r²SCAN+rVV10 with spin–orbit coupling": -0.48}, "below_the_conduction_band_eV": {"HSE06": 2.38, "screened hybrid": 2.6, "r²SCAN+rVV10": 2.09, "r²SCAN+rVV10 with spin–orbit coupling": 2.08}, "notes_on_the_results": {"caution": ["At the charge +1 the carrier is lower when spread over the cell in r²SCAN+rVV10, where a higher state that holds it is counted."]}}, {"transition": "(0/-1)", "from_the_vacuum_eV": {"HSE06": -4.5, "screened hybrid": -4.47, "r²SCAN+rVV10": -4.48, "rev-vdW-DF2": -4.42, "r²SCAN+rVV10 with spin–orbit coupling": -4.48}, "above_the_valence_band_eV": {"HSE06": 1.57, "screened hybrid": 1.86, "r²SCAN+rVV10": 1.4, "rev-vdW-DF2": 1.45, "r²SCAN+rVV10 with spin–orbit coupling": 1.34}, "below_the_conduction_band_eV": {"HSE06": 0.54, "screened hybrid": 0.73, "r²SCAN+rVV10": 0.27, "rev-vdW-DF2": 0.17, "r²SCAN+rVV10 with spin–orbit coupling": 0.26}}], "agreement_of_the_methods": "HSE06, r²SCAN+rVV10 and rev-vdW-DF2 agree on the sign of the formation energy from the elements, and span 0.19 eV, or 7% of the largest. HSE06, screened hybrid, r²SCAN+rVV10 and rev-vdW-DF2 agree on its charge at mid-gap. From the vacuum, the 3 functionals' (+1/0) levels span 0.04 eV, or 2% of HSE06's gap. From the vacuum, the 4 functionals' (0/-1) levels span 0.08 eV, or 4% of HSE06's gap.", "states": [{"charge": 1, "method": "HSE06", "net_spin_μB": 1, "structure": "A site of Se is empty, and around it Mo–Mo is 3.21 Å, against 3.21 Å in the perfect sheet.", "largest_moments_μB": ["Mo 0.26", "Mo 0.26", "Mo 0.26", "S 0.13"], "one_electron_levels_in_the_gap_eV": {"HSE06": ["1.23 (×2): up, empty, 71% on Mo, 15% on Se, 14% on S", "0.50: down, empty, 63% on Mo, 27% on S, 10% on Se", "1.48 (×2): down, empty, 71% on Mo, 14% on S, 14% on Se"], "r²SCAN+rVV10 with spin–orbit coupling": ["0.01: empty", "0.76 (×2): empty", "0.90: empty", "0.94: empty"]}, "charge_correction_eV": 0.74, "nearest_atoms": ["Mo 0.00 -1.85 0.23", "Mo 1.60 0.93 0.23", "Mo -1.60 0.93 0.23", "Se -1.57 2.71 -1.52", "Se 1.56 -2.71 -1.52", "Se 3.13 0.00 -1.52", "Se 1.57 2.71 -1.52", "Se -3.13 0.00 -1.52", "Se -1.56 -2.71 -1.52", "S 0.00 0.00 1.66"]}, {"charge": 0, "method": "HSE06", "net_spin_μB": 0, "structure": "A site of Se is empty, and around it Mo–Mo is 3.05 Å, against 3.21 Å in the perfect sheet.", "one_electron_levels_in_the_gap_eV": {"HSE06": ["1.70 (×2): empty, 72% on Mo, 14% on S, 14% on Se"], "r²SCAN+rVV10 with spin–orbit coupling": ["1.14 (×2): empty", "1.18 (×2): empty"]}, "nearest_atoms": ["Mo 0.00 -1.76 0.21", "Mo 1.52 0.88 0.21", "Mo -1.52 0.88 0.21", "Se -1.55 2.68 -1.52", "Se 1.55 -2.68 -1.52", "Se 3.10 0.00 -1.52", "Se 1.55 2.68 -1.52", "Se -3.10 0.00 -1.52", "Se -1.55 -2.68 -1.52", "S 0.00 0.00 1.79"]}, {"charge": -1, "method": "HSE06", "net_spin_μB": 1, "structure": "A site of Se is empty, and around it Mo–Mo is 3.06 (×2) and 3.19 Å, against 3.21 Å in the perfect sheet.", "largest_moments_μB": ["Mo 0.64", "Mo 0.63", "Mo -0.29", "Mo -0.11"], "one_electron_levels_in_the_gap_eV": {"HSE06": ["0.78: up, filled, 71% on Mo, 15% on S, 14% on Se", "2.04: up, empty, 76% on Mo, 12% on S, 12% on Se", "0.13 (×2): down, filled, 68% on Mo, 20% on S, 12% on Se", "2.05: down, empty, 76% on Mo, 12% on S, 12% on Se"], "r²SCAN+rVV10 with spin–orbit coupling": ["0.01: filled", "0.10 (×2): filled", "0.87: filled", "1.49: empty", "1.54: empty"]}, "charge_correction_eV": 0.74, "nearest_atoms": ["Mo 0.00 -1.74 0.21", "Mo 1.60 0.87 0.26", "Mo -1.60 0.87 0.26", "Se 1.56 -2.66 -1.53", "Se -1.56 -2.67 -1.53", "Se 1.56 2.67 -1.50", "Se -1.56 2.67 -1.50", "Se 3.12 -0.01 -1.52", "Se -3.12 -0.01 -1.52", "S 0.00 0.02 1.79"]}], "run_times": ["r²SCAN+rVV10 single point in our DFT code (48 atoms): 18 s on 4 vCPUs (AMD EPYC).", "r²SCAN+rVV10 rough relaxations of the search, up to eight in turn, in our DFT code, 17 runs (47 atoms): 41 to 2,228 s each on 4 vCPUs (AMD EPYC, Intel Xeon).", "relaxations with a learned potential, and not DFT (47 atoms): 5 s on one shared H100.", "relaxations with the learned potential PET-MAD, and not DFT (47 atoms): 92 s on 16 vCPUs (AMD EPYC).", "r²SCAN+rVV10 single point in our DFT code, 6 runs (107 to 108 atoms): 32 to 104 s each on 16 vCPUs (AMD EPYC, Intel Xeon).", "r²SCAN+rVV10 relaxation in our DFT code, 10 runs (107 atoms): 70 to 533 s each on 16 vCPUs (AMD EPYC, Intel Xeon).", "HSE06 single point in our DFT code (108 atoms): 18 s on one H200.", "HSE06 relaxation in our DFT code, 6 runs (107 atoms): 10 to 21 s each on one H200.", "HSE06 relaxation in our DFT code (107 atoms): 868 s on 16 vCPUs (Intel Xeon).", "HSE06 search for a lower electronic state in our DFT code, 4 runs (107 atoms): 32 to 39 s each on one H200.", "r²SCAN+rVV10 search for a lower electronic state in our DFT code, 5 runs (107 atoms): 166 to 1,779 s each on 16 vCPUs (AMD EPYC, Intel Xeon).", "screened hybrid single point in our DFT code (108 atoms): 24 s on one H200.", "screened hybrid single point with a search for a lower electronic state in our DFT code, 4 runs (107 atoms): 36 to 100 s each on one H200.", "rev-vdW-DF2 single point in our DFT code (108 atoms): 30 s on 16 vCPUs (AMD EPYC).", "rev-vdW-DF2 relaxation with a search for a lower electronic state in our DFT code, 4 runs (107 atoms): 67 to 215 s each on 16 vCPUs (AMD EPYC, Intel Xeon).", "r²SCAN+rVV10 spin–orbit single point in our DFT code (108 atoms): 14 s on one H200.", "r²SCAN+rVV10 spin–orbit single point with a search for a lower electronic state in our DFT code, 4 runs (107 atoms): 16 to 36 s each on one H200."]}